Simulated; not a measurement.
{"formula": "AcScGa2O6", "space_group": "R-3", "property": "effective masses", "method": {"name": "r²SCAN without spin–orbit coupling or phonons, as the bare bands' conductivity masses, averaged over each edge's carriers at 300 K", "program": "The DFT code and BoltzTraP2 26.3.1", "known_error": "In our tests against HSE06 with spin–orbit coupling, r²SCAN's mean masses were 8% off for the electrons of 12 semiconductors and 13% off for the holes of nine, which were mostly too light."}, "notes": ["A carrier's mass is the harmonic mean over directions.", "The distance to the next band is the least at one k-point, among the states within 0.1 eV of the edge.", "Spin–orbit coupling on its heavy atoms can change the masses markedly.", "Coordinates of k are in the reciprocal axes of the conventional cell.", "The remaining notes are on the crystal's structure and ground state.", "The gap in r²SCAN is typically 20 to 30% too narrow, by our tests."], "structure": {"cell": {"a": 5.229, "c": 17.776}, "sites": [["Sc", "3a", 0, 0, 0], ["Ga", "6c", 0, 0, 0.3189], ["Ac", "3b", 0, 0, 0.5], ["O", "18f", 0.0103, 0.3249, 0.3938]], "relaxed_in": "r²SCAN", "starting_structure": "a calculated one from the Alexandria database"}, "values": {"electron_mass_mₑ": 0.41, "electron_masses_by_direction_mₑ": {"in the ab plane": 0.4, "along c": 0.43}, "electron_density_of_states_mass_mₑ": 0.4, "effective_density_of_conduction_states_at_300_K_per_cm3": 6.5e+18, "conduction_bottom_at": "Γ", "distance_to_the_next_conduction_band_eV": 1.98, "hole_mass_mₑ": 2.6, "hole_masses_by_direction_mₑ": {"in the ab plane": 3.7, "along c": 1.6}, "hole_density_of_states_mass_mₑ": 6.1, "effective_density_of_valence_states_at_300_K_per_cm3": 3.8e+20, "valence_top_at": "near k = (0.08, 0.08, 0)", "distance_to_the_next_valence_band_eV": 0.04}, "ground_state": {"method": "r²SCAN", "program": "dft", "energy_above_hull_meV_per_atom": 98, "magnetic_order": "none"}, "run_times": {"this_property": ["r²SCAN single point with band energies, 2 runs (10 atoms, 81 k-points): 9 s (bands at 1 k-point) and 19 s (bands at 74 k-points) on 4 vCPUs (Intel Xeon).", "r²SCAN single point with band energies, 4 runs (10 atoms, 81 k-points): from 8 s (bands at 289 k-points) to 18 s (bands at 320 k-points) on 16 vCPUs (Intel Xeon), summing to 53 s.", "BoltzTraP2, band interpolation and Boltzmann transport (10 atoms, 6 bands, 598 irreducible k-points): 9 s on 4 vCPUs (AMD EPYC).", "Together these used 17 vCPU-minutes."]}}